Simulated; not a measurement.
{"formula": "Bi3Al5O12", "space_group": "Ia-3d", "property": "large polarons", "method": {"name": "r²SCAN, by Fröhlich's model and Feynman's solution of it, from the band masses, the Born charges and the vibrations at Γ", "program": "dft", "known_error": "In our tests on six simple semiconductors and halides, the electrons' coupling lay within 20% of the value that follows from measurements in five (listed by Devreese, arXiv:cond-mat/0004497) and was half of it in CuCl (whose measured phonon we took from memory), and holes, edges of d or f bands and compounds of Pb, Bi or Po weren't tested."}, "notes": ["Spin–orbit coupling is left out. Where an edge is made of the levels of Bi, other than s levels, it can change that carrier's mass severalfold, and the other values change with the mass.", "Masses are in electron masses, at the polar phonons' energy from each band edge, and α is the Fröhlich coupling. The model leaves out short-range forces, which can trap a carrier whatever its α.", "The remaining notes are on the crystal's structure and ground state.", "With spin–orbit coupling a gap in r²SCAN is usually too narrow, so it needn't be nearer the real one than the gap without."], "caution": "The crystal's structure or ground state is in some doubt; see the notes after the results.", "structure": {"cell": {"a": 12.269}, "sites": [["Bi", "24c", 0.125, 0, 0.25], ["Al", "16a", 0, 0, 0], ["Al", "24d", 0.375, 0, 0.25], ["O", "96h", 0.0343, 0.0464, 0.6468]], "relaxed_in": "r²SCAN", "starting_structure": "a calculated one from the Alexandria database"}, "values": {"electron_frohlich_coupling": 4.74, "electron_polaron_binding_meV": 287, "electron_polaron_mass_m_e": 7.9, "hole_frohlich_coupling": 3.63, "hole_polaron_binding_meV": 216, "hole_polaron_mass_m_e": 3.0, "mean_longitudinal_polar_phonon_meV": 57}, "ground_state": {"method": "r²SCAN", "program": "dft", "energy_above_hull_meV_per_atom": 59, "magnetic_order": "none"}, "notes_on_the_results": {"notes": ["ε∞ is 4.54 and ε₀ is 35.1, and 1/ε∞ − 1/ε₀, as a mean over directions, is 0.192. The longitudinal polar modes that screen most lie between 20 and 99 meV. One mean stands for them only roughly.", "Electrons, at H: the conductivity mass is 2.3, and α uses ⟨√m⟩² = 2.3, over 2 bands. Summed over the polar modes, α is 4.74, and with a mean phonon of 57 meV the length √(ħ/2mω) is 5.4 Å. The polaron is bound by 287 meV, and its mass is 7.9. The bands' mixing, which is left out, would make the polaron heavier. So heavy a carrier, with so short a length, may really be a small polaron, which this model doesn't describe.", "Holes, at Γ: the conductivity mass is 1.3, and α uses ⟨√m⟩² = 1.4, over 2 bands. Summed over the polar modes, α is 3.63, and with a mean phonon of 57 meV the length √(ħ/2mω) is 7.1 Å. The polaron is bound by 216 meV, and its mass is 3.0. The bands' mixing, which is left out, would make the polaron heavier.", "The remaining notes are on the crystal's structure and ground state.", "The ground state's band edges weren't searched for again with spin–orbit coupling, so its gap with that may be too wide.", "Without spin–orbit coupling, a wide gap in r²SCAN of an oxide of Bi is typically within about 10% of the measured edge of absorption."]}, "run_times": {"this_property": ["r²SCAN DFPT Γ-point phonons, permittivity and Born charges with their ground state (80 atoms, 3×3×3 k-mesh, further k-points of its own for the field's response): 4.6 min on 16 vCPUs (AMD EPYC).", "r²SCAN single point with band energies, 2 runs (80 atoms, 3×3×3 k-mesh, bands at 49 k-points): 42 to 47 s each on 16 vCPUs (AMD EPYC).", "Together these used 98 vCPU-minutes."]}}